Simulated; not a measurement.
{"material": "amorphous SiO₂/largely crystalline HfO₂ with an oxide layer of W", "family": "dipole layers between amorphous silica and largely crystalline hafnia", "design": {"dopant": "W", "codopant": null, "share": 50}, "added_cations_1e14_per_cm2": {"W": 7.26}, "method": "Learned potentials made this structure. NEP89 quenched the two films, and PET-MAD relaxed them, and then, with every mass set to 25 u, melted the middle of the stack at 5000 K, held it at 3200 K for 4.5 ps, cooled it to 1400 K in 9 ps and then to 100 K, and relaxed it. r²SCAN at 500 eV (PAW, Γ point, dipole correction) then relaxed it for up to 12 steps, towards 0.12 eV/Å. Atoms tagged 0 stayed where the potentials put them, and those tagged 2 moved as one body. The undoped stacks' and crystalline oxides' values were calculated beforehand in the DFT code, with the same PAW files. A threshold shift is the vacuum step of a blank, which is the same stack with a layer of HfO₂, less this stack's.", "check_against_measurements": "This method missed its check: for six elements, differences between mean shifts were 0.32 V off, where 0.25 was allowed and predicting no change gives 0.44. That supports a large change's direction, and not its size. The other quantities are unchecked. No measured shift was compared for W.", "limits": "There is no silicon channel, gate metal or fixed charge, and the layer was put at the interface by hand. The potentials have no explicit long-range electrostatics. PET-MAD's energies favour large dipoles more than r²SCAN's do, so it probably exaggerates differences between layers. The slab's free faces can set its gap. The melt's height is fixed by an assumed volume for each oxide, which the added thickness mostly repeats.", "note": "This is one small glass. Its step scatters from glass to glass by 0.6 to 1.2 V, depending on the layer, so only the mean of many is a prediction. A state's shares are as the DFT code divides it among the atoms, and another division would give other shares.", "zero_of_the_shifts": "The blank only adds HfO₂ to HfO₂, which should shift nothing, yet its vacuum step lies 0.26 ± 0.05 V from that of the stack with no layer, for an unknown cause. So the zero of these shifts is unsure by about that much, and those from the blank were mostly more negative than the measured ones. This layer's mean shift is negative from the blank and positive from the stack with no layer, so the calculation doesn't show which way it moves a threshold.", "threshold_shift_of_all_cells_V": {"mean": -0.239, "standard_error": 0.08, "cells": 127, "mean_from_the_stack_with_no_layer": 0.022}, "r2SCAN": {"vacuum_step_hafnia_less_silica_eV": 0.179, "slab_gap_eV": 1.973, "highest_filled_state_shares": {"Si": 0.0, "O": 0.96, "Hf": 0.04, "W": 0.0}, "lowest_empty_state_shares": {"Si": 0.02, "O": 0.39, "Hf": 0.01, "W": 0.58}, "threshold_shift_V": -1.795, "largest_force_left_eV_per_angstrom": 0.098, "dopants": {"W": {"effective_coordination_number": 4.4, "oxygen_bond_angstrom": 1.818, "share_of_its_oxygens_on_Si": 0.16, "share_of_its_oxygens_on_Hf": 0.7}}, "Si_O_Si_bridges": 43, "oxygens_on_one_Si": 9, "O_O_bonds": 0}, "structure_from_the_learned_potentials": {"cell_angstrom": [10.5, 10.5, 31.0], "elements": "Si O Si O O O O O O Si O O O O Si Si O Si O Si O O O O Si O Si Si O O Si O O Si Si Si O O O Si O Si O O O Si Si Si Si O O O O O O O O O O O Si Si O O Si O O Si O O O O Hf O O O O O O O O O O O Hf Hf Hf O Hf O O O O O Hf Hf O O Hf O Hf O O O Hf O O O O Hf Hf O O Hf O O O O Hf Hf O O Hf Hf O O Hf O O Hf O O O Hf Hf O O O Hf O Hf O Hf O O W O O O O W O O O O W O O O O O O O W O W O O O O O W W W O O", "tags": "11101010110010101110000110000110000010011010110111100110111000100001110011112122211211121222111221212222121122212221211121121112211112211221222211111111111111111111111111111111", "positions_angstrom": [[3.738, 8.017, 13.991], [10.333, 0.779, 10.22], [1.089, 6.549, 13.552], [9.895, 1.526, 6.329], [2.041, 3.254, 15.651], [2.95, 8.216, 5.607], [3.677, 3.401, 17.973], [3.954, 6.67, 9.031], [7.671, 3.384, 10.314], [8.257, 3.244, 11.784], [7.539, 0.433, 5.56], [5.524, 9.154, 5.532], [1.108, 7.138, 12.036], [8.316, 4.594, 7.972], [6.887, 9.061, 10.848], [4.426, 3.384, 8.854], [10.255, 6.854, 14.358], [7.226, 4.479, 9.144], [1.78, 2.355, 10.664], [0.412, 2.685, 6.872], [1.203, 8.597, 7.518], [1.874, 0.763, 8.496], [1.94, 2.366, 6.455], [9.567, 5.898, 10.97], [6.607, 7.691, 13.362], [10.326, 4.081, 6.307], [7.068, 9.426, 6.002], [8.041, 10.284, 8.601], [0.317, 2.795, 8.5], [3.115, 8.933, 10.207], [2.984, 9.819, 11.55], [9.375, 7.399, 7.552], [2.1, 6.208, 7.101], [9.219, 7.242, 5.935], [4.06, 9.236, 6.261], [2.875, 1.327, 7.306], [6.593, 0.305, 19.666], [3.12, 4.274, 8.526], [8.546, 5.795, 5.61], [8.075, 6.564, 11.035], [5.082, 7.197, 13.688], [1.636, 7.568, 6.328], [6.544, 9.049, 12.423], [5.764, 4.244, 8.501], [7.122, 5.844, 9.963], [3.242, 2.316, 11.416], [8.265, 1.59, 6.437], [4.252, 8.247, 9.27], [0.472, 6.715, 10.624], [4.35, 3.058, 10.465], [5.625, 8.455, 10.06], [0.289, 7.352, 5.402], [3.415, 0.221, 6.262], [7.385, 7.866, 14.722], [2.431, 7.129, 14.257], [9.588, 9.929, 8.266], [8.162, 8.098, 10.578], [3.712, 0.754, 11.424], [7.418, 10.4, 10.102], [7.849, 1.303, 8.016], [10.303, 8.498, 8.315], [2.657, 5.803, 8.575], [1.473, 5.856, 9.698], [7.112, 9.356, 7.634], [8.732, 4.411, 6.428], [4.313, 8.902, 7.812], [8.168, 8.371, 5.4], [0.943, 1.674, 9.456], [1.408, 10.033, 11.851], [0.129, 8.062, 9.821], [4.19, 2.051, 7.952], [7.878, 3.098, 5.936], [4.775, 9.925, 20.231], [3.627, 8.29, 20.657], [0.727, 5.817, 21.89], [8.611, 3.878, 19.053], [0.769, 4.268, 25.599], [2.02, 8.359, 17.826], [4.271, 4.268, 25.599], [0.77, 9.517, 25.599], [9.522, 1.859, 23.59], [4.139, 0.578, 21.759], [7.806, 7.603, 17.769], [7.771, 9.516, 25.598], [8.11, 3.482, 15.176], [2.428, 1.649, 21.301], [6.0, 6.747, 21.36], [4.272, 9.517, 25.599], [2.577, 6.62, 21.056], [6.021, 9.834, 23.779], [6.019, 1.861, 23.59], [9.522, 9.834, 23.778], [7.83, 6.144, 21.939], [8.737, 8.816, 20.924], [7.842, 5.566, 18.251], [2.52, 8.366, 25.17], [4.267, 7.077, 25.537], [0.832, 1.47, 13.576], [9.522, 3.117, 25.172], [6.157, 4.587, 17.494], [4.271, 5.702, 24.069], [7.773, 4.267, 25.6], [7.773, 7.075, 25.54], [4.272, 1.827, 25.546], [0.221, 4.328, 19.878], [2.52, 4.586, 23.781], [0.882, 7.977, 20.568], [0.461, 1.03, 16.771], [9.522, 4.581, 23.777], [6.021, 3.116, 25.173], [9.522, 8.366, 25.17], [9.92, 8.911, 18.645], [0.771, 7.075, 25.543], [4.272, 0.455, 24.074], [2.515, 7.112, 23.586], [4.29, 5.925, 22.021], [0.772, 1.826, 25.545], [1.771, 3.4, 20.885], [7.521, 2.05, 18.729], [8.929, 7.324, 15.805], [2.523, 1.864, 23.591], [0.653, 0.75, 21.842], [9.6, 7.178, 21.518], [2.521, 3.118, 25.174], [3.865, 5.458, 19.72], [9.519, 6.277, 19.61], [2.148, 2.063, 17.672], [6.022, 4.584, 23.781], [6.022, 7.11, 23.587], [7.853, 9.189, 19.194], [9.531, 3.299, 21.379], [6.408, 5.741, 19.675], [7.891, 0.86, 21.978], [7.772, 0.452, 24.072], [0.77, 5.704, 24.069], [9.203, 1.239, 19.75], [6.196, 8.45, 20.353], [7.771, 1.825, 25.541], [0.772, 0.454, 24.073], [8.267, 5.306, 16.111], [7.773, 5.701, 24.07], [9.524, 7.109, 23.587], [6.021, 8.367, 25.169], [2.522, 9.838, 23.782], [2.709, 1.052, 19.386], [4.955, 4.334, 18.85], [7.354, 6.531, 12.474], [6.091, 2.89, 15.092], [4.629, 9.525, 18.156], [10.403, 6.699, 17.204], [5.262, 1.487, 15.917], [5.943, 0.066, 15.25], [9.565, 2.41, 11.933], [5.812, 3.07, 19.783], [8.752, 1.347, 14.748], [10.473, 0.68, 12.107], [8.408, 2.441, 16.895], [2.918, 2.892, 12.886], [9.271, 10.114, 12.61], [5.874, 1.647, 17.56], [1.506, 5.921, 19.32], [3.849, 8.824, 15.429], [7.648, 3.795, 13.092], [0.517, 7.512, 18.705], [1.421, 4.962, 13.355], [1.329, 3.257, 14.083], [0.796, 3.284, 18.355], [9.506, 9.359, 15.808], [4.376, 6.796, 17.346], [8.126, 0.148, 17.66], [3.477, 1.224, 16.179], [3.72, 8.357, 17.186], [9.295, 0.583, 16.27], [9.449, 1.544, 21.508], [3.578, 9.098, 12.839], [10.118, 3.571, 14.557]]}, "structure_after_r2SCAN": {"cell_angstrom": [10.5, 10.5, 31.0], "elements": "Si O Si O O O O O O Si O O O O Si Si O Si O Si O O O O Si O Si Si O O Si O O Si Si Si O O O Si O Si O O O Si Si Si Si O O O O O O O O O O O Si Si O O Si O O Si O O O O Hf O O O O O O O O O O O Hf Hf Hf O Hf O O O O O Hf Hf O O Hf O Hf O O O Hf O O O O Hf Hf O O Hf O O O O Hf Hf O O Hf Hf O O Hf O O Hf O O O Hf Hf O O O Hf O Hf O Hf O O W O O O O W O O O O W O O O O O O O W O W O O O O O W W W O O", "tags": "11101010110010101110000110000110000010011010110111100110111000100001110011112122211211121222111221212222121122212221211121121112211112211221222211111111111111111111111111111111", "positions_angstrom": [[3.929, 8.003, 13.972], [10.413, 0.733, 10.245], [1.274, 6.539, 13.509], [9.895, 1.526, 6.329], [2.306, 3.276, 15.591], [2.95, 8.216, 5.607], [4.081, 3.351, 17.868], [3.954, 6.67, 9.031], [7.7, 3.348, 10.315], [8.312, 3.219, 11.784], [7.539, 0.433, 5.56], [5.524, 9.154, 5.532], [1.226, 7.142, 11.997], [8.316, 4.594, 7.972], [6.927, 9.037, 10.841], [4.426, 3.384, 8.854], [10.453, 6.848, 14.324], [7.233, 4.45, 9.156], [1.836, 2.353, 10.657], [0.412, 2.685, 6.872], [1.203, 8.597, 7.518], [1.874, 0.763, 8.496], [1.94, 2.366, 6.455], [9.638, 5.904, 10.937], [6.794, 7.692, 13.397], [10.326, 4.081, 6.307], [7.068, 9.426, 6.002], [8.041, 10.284, 8.601], [0.317, 2.795, 8.5], [3.125, 8.914, 10.204], [3.061, 9.79, 11.558], [9.375, 7.399, 7.552], [2.1, 6.208, 7.101], [9.219, 7.242, 5.935], [4.06, 9.236, 6.261], [2.875, 1.327, 7.306], [7.04, 0.288, 19.66], [3.12, 4.274, 8.526], [8.546, 5.795, 5.61], [8.147, 6.552, 11.014], [5.271, 7.178, 13.681], [1.636, 7.568, 6.328], [6.686, 9.032, 12.429], [5.764, 4.244, 8.501], [7.152, 5.797, 10.005], [3.312, 2.281, 11.386], [8.265, 1.59, 6.437], [4.268, 8.242, 9.274], [0.526, 6.735, 10.618], [4.404, 3.049, 10.449], [5.634, 8.451, 10.08], [0.289, 7.352, 5.402], [3.415, 0.221, 6.262], [7.592, 7.857, 14.746], [2.623, 7.113, 14.2], [9.588, 9.929, 8.266], [8.177, 8.069, 10.488], [3.783, 0.723, 11.36], [7.43, 10.391, 10.102], [7.849, 1.303, 8.016], [10.303, 8.498, 8.315], [2.657, 5.803, 8.575], [1.48, 5.847, 9.679], [7.112, 9.356, 7.634], [8.732, 4.411, 6.428], [4.313, 8.902, 7.812], [8.168, 8.371, 5.4], [0.962, 1.679, 9.467], [1.5, 10.009, 11.914], [0.161, 8.078, 9.816], [4.19, 2.051, 7.952], [7.878, 3.098, 5.936], [5.253, 9.858, 20.204], [4.107, 8.208, 20.558], [1.18, 5.773, 21.825], [8.974, 3.868, 19.04], [1.244, 4.23, 25.55], [2.463, 8.315, 17.816], [4.746, 4.23, 25.55], [1.245, 9.479, 25.55], [9.997, 1.82, 23.541], [4.574, 0.517, 21.688], [8.207, 7.615, 17.781], [8.246, 9.478, 25.55], [8.328, 3.522, 15.209], [2.872, 1.627, 21.258], [6.474, 6.721, 21.352], [4.747, 9.478, 25.55], [3.029, 6.563, 21.005], [6.496, 9.796, 23.73], [6.494, 1.822, 23.541], [9.997, 9.795, 23.73], [8.302, 6.116, 21.877], [9.221, 8.82, 20.935], [8.216, 5.559, 18.257], [2.995, 8.328, 25.121], [4.742, 7.038, 25.488], [0.95, 1.498, 13.557], [9.997, 3.079, 25.123], [6.576, 4.506, 17.479], [4.746, 5.663, 24.02], [8.248, 4.229, 25.551], [8.248, 7.037, 25.491], [4.747, 1.788, 25.497], [0.625, 4.313, 19.867], [2.996, 4.547, 23.732], [1.346, 7.941, 20.51], [0.774, 1.085, 16.666], [9.997, 4.543, 23.728], [6.496, 3.078, 25.124], [9.997, 8.327, 25.121], [10.368, 8.915, 18.61], [1.246, 7.037, 25.494], [4.748, 0.416, 24.025], [2.99, 7.074, 23.536], [4.758, 5.904, 21.962], [1.247, 1.788, 25.496], [2.165, 3.362, 20.859], [7.899, 2.034, 18.721], [9.193, 7.369, 15.81], [2.998, 1.826, 23.542], [1.115, 0.718, 21.782], [10.069, 7.165, 21.486], [2.996, 3.08, 25.125], [4.196, 5.316, 19.709], [9.928, 6.266, 19.574], [2.49, 2.055, 17.643], [6.497, 4.546, 23.732], [6.497, 7.071, 23.538], [8.342, 9.216, 19.214], [9.93, 3.271, 21.338], [6.738, 5.701, 19.631], [8.351, 0.832, 21.936], [8.247, 0.413, 24.023], [1.246, 5.665, 24.02], [9.624, 1.213, 19.698], [6.698, 8.424, 20.348], [8.246, 1.787, 25.492], [1.248, 0.416, 24.024], [8.581, 5.35, 16.12], [8.248, 5.662, 24.021], [9.999, 7.071, 23.538], [6.496, 8.328, 25.12], [2.997, 9.799, 23.733], [3.039, 1.063, 19.325], [5.334, 4.27, 18.813], [7.529, 6.55, 12.488], [6.33, 2.89, 15.107], [5.058, 9.552, 18.119], [10.772, 6.74, 17.127], [5.562, 1.457, 15.934], [6.236, 0.052, 15.22], [9.6, 2.354, 11.908], [6.148, 3.005, 19.773], [8.965, 1.403, 14.707], [10.56, 0.658, 12.142], [8.734, 2.46, 16.867], [3.067, 2.855, 12.858], [9.386, 10.062, 12.653], [6.242, 1.581, 17.555], [1.902, 5.895, 19.233], [4.099, 8.786, 15.408], [7.793, 3.838, 13.096], [0.923, 7.477, 18.651], [1.606, 4.957, 13.277], [1.518, 3.276, 14.065], [1.166, 3.303, 18.315], [9.792, 9.395, 15.723], [4.839, 6.809, 17.357], [8.522, 0.167, 17.636], [3.773, 1.174, 16.162], [4.15, 8.355, 17.183], [9.607, 0.621, 16.196], [9.903, 1.514, 21.46], [3.744, 9.082, 12.811], [10.324, 3.62, 14.561]]}, "run_times": ["melt and quench of 2 cells with the learned potential PET-MAD, 64 runs (176 atoms): 2,266 to 5,828 s each on 4 vCPUs (AMD EPYC, Intel Xeon).", "r²SCAN relaxation, 126 runs (176 atoms): 113 to 816 s each on 16 vCPUs (AMD EPYC, Intel Xeon).", "HSE06 single point, 4 runs (176 atoms): 574 to 992 s each on 16 vCPUs (AMD EPYC, Intel Xeon).", "r²SCAN relaxation (176 atoms): 554 s on 16 vCPUs (AMD EPYC)."]}